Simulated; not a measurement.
{"formula": "HfInH", "space_group": "P-6m2", "property": "electric field gradients and quadrupole couplings", "method": {"name": "r²SCAN", "program": "dft", "known_error": "In our tests on 74 crystals, 83 quadrupole couplings of various elements lay typically 10% from the measured ones, and within 25% four times in five, though small ones can be far off."}, "notes": ["The gradients are for atoms at rest. Vzz is the tensor's principal value of largest size. A coupling is the size of eQVzz/h, for the isotope's tabulated quadrupole moment Q (Stone, IAEA, INDC(NDS)-0833, 2021).", "Spin–orbit coupling is left out, which can move the gradients at and beside Hf and In. In our tests it moved some heavy elements' by next to nothing, and Bi's in Bi₂Se₃ by over half.", "Our tests had no ²H."], "caution": "Some of these results are doubtful; see the notes after them.", "structure": {"cell": {"a": 3.346, "c": 4.875}, "sites": [["Hf", "1a", 0, 0, 0], ["In", "1d", "1/3", "2/3", 0.5], ["H", "1e", "2/3", "1/3", 0]], "relaxed_in": "r²SCAN", "starting_structure": "a calculated one from the Alexandria database"}, "values": {"sites": {"Hf": {"Vzz_1e21_V_per_m2": 27.3, "asymmetry": 0.0, "isotope": "177Hf", "quadrupole_coupling_size_MHz": 2226, "highest_NQR_line_MHz": 477}, "In": {"Vzz_1e21_V_per_m2": -23.1, "asymmetry": 0.0, "Vzz_axis": "along c", "isotope": "115In", "quadrupole_coupling_size_MHz": 432, "highest_NQR_line_MHz": 72.0}, "H": {"Vzz_1e21_V_per_m2": -1.03, "asymmetry": 0.0, "isotope": "2H", "quadrupole_coupling_size_MHz": 0.071, "highest_NQR_line_MHz": 0.054}}}, "ground_state": {"method": "r²SCAN", "program": "dft", "energy_above_hull_meV_per_atom": 0, "magnetic_order": "none"}, "notes_on_the_results": {"notes": ["By Löwdin's projections, In's p orbital along the axis of Vzz holds 0.94 electrons, and the two across it 0.62 each on average. These counts move charge from anions to cations, so they compare only between sites with like neighbours, and to about 0.03 electron. In our tests such counts followed large changes of a gradient, but not always those of about 10%.", "At Hf and H, a coarser mesh of k-points may change the gradient by up to a quarter, or by 0.04 × 10²¹ V/m² where it is small."]}, "run_times": {"this_property": ["r²SCAN single point with electric field gradients (3 atoms, 25,047 k-points): 27 s on 16 vCPUs (Intel Xeon).", "r²SCAN single point with electric field gradients (3 atoms, 9,792 k-points): 38 s on 4 vCPUs (Intel Xeon).", "r²SCAN single point (3 atoms, 5,600 k-points): 28 s on 4 vCPUs (Intel Xeon).", "Together these used 12 vCPU-minutes."]}}